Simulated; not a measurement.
{"formula": "ScTa4C4", "space_group": "I4/m", "property": "orbital make-up of the electronic states", "method": {"name": "r²SCAN, with Löwdin's projections of the states", "program": "our DFT code", "known_error": "In our tests on 61 crystals, our DFT code and VASP agreed within 0.05 eV on a centre and 1 point on a share nine times in ten, but another choice of orbitals often changes a share by 10 to 60% of itself, and typically moves a centre by 0.1 eV, or by 0.3 for an early metal's d and 0.7 for a metal's p."}, "notes": ["Our DFT code projects the states on free atoms' orbitals, made orthogonal by Löwdin's method, and our own script averages over energy, so counts and shares are approximate.", "A shell's centre is the mean energy of the middle 80% of its filled states, over all its element's atoms, and its marks are the means around their 10% and 90% points. Its count includes its share of the bonds, so a formally empty shell has one too.", "Energies are from the Fermi level, and states are counted down to −17 eV. A shell may have gaps between its marks, so its centre is a mean and needn't be a level. Weight in a distant band can pull a mark far out, and the centre too.", "Densities of states are of both spins, and are converged to about 5%, except beside narrow peaks and in dips. Those at the Fermi level are averaged over about 0.1 eV, so beside a steep edge they take in its tail.", "The rest of the states lies in shells that aren't named, such as most elements' outer s, or in no orbital, as between the atoms. Most metals' empty p shells aren't projected on, so their neighbours' counts and shares take in part of that weight.", "The d shell of Sc is wide enough to take in part of the neighbours' states, so its weight in the filled states and at the Fermi level can be too high.", "These states are calculated without spin–orbit coupling, which would split Ta 5d."], "structure": {"cell": {"a": 7.144, "c": 4.418}, "sites": [["Sc", "2a", 0, 0, 0], ["Ta", "8h", 0.1822, 0.3841, 0], ["C", "8h", 0.0998, 0.6968, 0]], "relaxed_in": "r²SCAN", "starting_structure": "a calculated one from the Alexandria database"}, "values": {"filled_shells": {"Sc 3d": {"electrons_per_atom": 1.9, "centre_eV": -2.9, "lower_mark_eV": null, "upper_mark_eV": -0.5}, "Ta 5d": {"electrons_per_atom": 3.8, "centre_eV": null, "lower_mark_eV": null, "upper_mark_eV": -1.1}, "C 2p": {"electrons_per_atom": 3.3, "centre_eV": -4.8, "lower_mark_eV": -6.8, "upper_mark_eV": -2.9}}, "states_at_the_fermi_level_per_eV_per_atom": 0.18, "mean_states_per_eV_per_atom_in_ranges_from_the_fermi_level": {"−1.5 to 0 eV": 0.26, "−0.3 to 0 eV": 0.21, "0 to 0.3 eV": 0.21, "0 to 1.5 eV": 0.4}, "shares_at_the_fermi_level_percent": {"Ta 5d": 61, "Sc 3d": 19, "C 2p": 13, "the rest": 6}, "states_at_the_fermi_level_per_eV_per_atom_of_its_element": {"Sc 3d": 0.31, "Ta 5d": 0.25, "C 2p": 0.054}}, "ground_state": {"method": "r²SCAN", "program": "our DFT code", "energy_above_hull_meV_per_atom": 0, "magnetic_order": "none"}, "notes_on_the_results": {"notes": ["Part of Ta 5d lies far down, among the s bands, which pull its lower mark down to −10.1 eV, and can pull its centre too, which comes out at −4.38 eV, so neither is given as a value.", "Part of Sc 3d lies far down, among the s bands, which pull its lower mark down to −8.7 eV, so that isn't given as a value.", "Within 1.5 eV of the Fermi level the density of states, per eV and atom and averaged over about 0.1 eV, is highest (0.50) at +0.75 eV. Within 1.5 eV of the Fermi level it is lowest (0.17) at +0.05 eV."]}, "run_times": {"this_property": ["Our DFT code, r²SCAN single point with density of states (9 atoms, 10×10×10 k-mesh, 18×18×18 k-mesh for the density of states): 32 s on 16 vCPUs (AMD EPYC)."]}}